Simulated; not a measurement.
{"formula": "CaTi2O4", "space_group": "I4_1/a", "property": "altermagnetism and spin splitting", "method": {"name": "r²SCAN+U (U = 1.4 eV on Ti)", "program": "dft", "known_error": "Its classing of a given order agreed with a second analysis for all 137 antiferromagnets in our tests, so it is as sure as the calculated order and structure."}, "notes": ["The remaining notes are on the crystal's structure and ground state.", "r²SCAN+U can choose the wrong magnetic order, or give one to a crystal that really has none.", "A U can give moments to a compound with one d electron that really has none, as it does the metal SrVO₃, and VO₂, whose ions really pair.", "With a U, an order of the d orbitals can distort a crystal far more than it really does."], "values": {"is_altermagnet": false, "largest_spin_moment_within_a_sphere_μB": 0.68, "best_other_order_less_best_altermagnet_meV_per_magnetic_atom": -0.6}, "structure": {"origin_choice": 2, "cell": {"a": 6.241, "c": 9.089}, "sites": [["Ca", "4a", 0, 0.25, 0.125], ["Ti", "8d", 0, 0, 0.5], ["O", "16f", 0.0133, 0.0343, 0.7319]], "relaxed_in": "r²SCAN+U (U = 1.4 eV on Ti)", "starting_structure": "a calculated one from the Open Quantum Materials Database"}, "ground_state": {"method": "r²SCAN+U", "program": "dft", "energy_above_hull_meV_per_atom": 72, "magnetic_order": "antiferromagnetic"}, "notes_on_the_results": {"notes": ["In the calculated order, spins are opposed in all of the Ti–Ti pairs at 3.12 Å and in half at 3.17 Å. The real crystal's pattern can be another.", "It isn't an altermagnet, since a translation takes one spin's atoms to the other's, which makes the two spins' bands the same at every k-point. Of the orders that were searched, the best altermagnet lies 0.6 meV per Ti higher. That compares the best order of each sort on the structure and k-points of the search's rougher runs, and so leaves out what each gains by relaxing.", "The remaining notes are on the crystal's structure and ground state.", "The crystal's relaxation began in space group Fd-3m with 14 atoms in the primitive cell, and didn't keep that symmetry.", "The crystal lies 72 meV per atom above another structure of this formula, a measured one (COD 1008153) in space group Cmcm."]}}